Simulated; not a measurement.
{"formula": "Nb5SiB2", "space_group": "I4/mcm", "property": "plasma frequency and Fermi velocity", "method": {"name": "r²SCAN", "program": "The DFT code and BoltzTraP2 26.3.1", "known_error": "In our tests on 28 metals, its plasma frequencies missed the measured ones by 13% in the median and were mostly too high, most of all in the magnets Fe and FeSn, at 1.7 and 2.6 times the measured."}, "notes": ["BoltzTraP2 interpolated the bands from 625 irreducible k-points. The sums over the Fermi surface are at 300 K, without spin–orbit coupling. The plasma frequency is Drude's, unscreened. All electrons are taken to have one mean free path λ, which isn't calculated. Correlations that make electrons heavier are left out."], "values": {"plasma_frequency_eV": 3.12, "rms_fermi_velocity_1e5_m_per_s": 3.81, "resistivity_times_mean_free_path_1e-16_ohm_m2": 20.4, "lowest_plasma_frequency_eV": 2.95, "highest_plasma_frequency_eV": 3.2, "resistivity_times_mean_free_path_along_best_axis_1e-16_ohm_m2": 19.3, "resistivity_times_mean_free_path_along_worst_axis_1e-16_ohm_m2": 23.0}, "structure": {"cell": {"a": 6.246, "c": 11.645}, "sites": [["Nb", "4c", 0, 0, 0], ["Nb", "16l", 0.1697, 0.6697, 0.1375], ["Si", "4a", 0, 0, 0.25], ["B", "8h", 0.3876, 0.8876, 0]], "relaxed_in": "r²SCAN", "starting_structure": "a calculated one from the Materials Project"}, "ground_state": {"method": "r²SCAN", "program": "dft", "energy_above_hull_meV_per_atom": 0, "magnetic_order": "none"}, "notes_on_the_results": {"notes": ["The plasma frequency is 3.20 eV in the ab plane and 2.95 along c, with a root mean square of 3.12. On their own k-mesh, these sums have 0.36 states per eV and atom at the Fermi level.", "The resistivity times λ is 19.3 × 10⁻¹⁶ Ω m² in the ab plane and 23.0 along c, with a harmonic mean of 20.4."]}, "run_times": {"this_property": ["r²SCAN single point with band energies, 7 runs (16 atoms, 200 k-points): from 8 s (bands at 46 k-points) to 27 s (bands at 625 k-points) on 16 vCPUs (AMD EPYC), summing to 2.3 min.", "BoltzTraP2, band interpolation and Boltzmann transport, 4 runs (16 atoms): from 3 s (9 bands, 46 irreducible k-points) to 6 s (10 bands, 625 irreducible k-points) on 4 vCPUs (AMD EPYC), summing to 18 s.", "Together these used 38 vCPU-minutes."]}}